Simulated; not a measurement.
{"formula": "NbB2", "space_group": "I4_1/amd", "property": "electric field gradients and quadrupole couplings", "method": {"name": "r²SCAN", "program": "dft", "known_error": "In our tests on 74 crystals, 83 quadrupole couplings of various elements lay typically 10% from the measured ones, and within 25% four times in five, though small ones can be far off."}, "notes": ["The gradients are for atoms at rest. Vzz is the tensor's principal value of largest size. A coupling is the size of eQVzz/h, for the isotope's tabulated quadrupole moment Q (Stone, IAEA, INDC(NDS)-0833, 2021)."], "caution": "Some of these results are doubtful; see the notes after them.", "values": {"sites": {"Nb": {"Vzz_1e21_V_per_m2": -2.54, "asymmetry": 0.0, "isotope": "93Nb", "quadrupole_coupling_size_MHz": 19.7, "highest_NQR_line_MHz": 3.28}, "B": {"Vzz_1e21_V_per_m2": 0.2, "asymmetry": 0.28, "Vzz_axis": "at right angles to c", "isotope": "11B", "quadrupole_coupling_size_MHz": 0.194, "highest_NQR_line_MHz": 0.098}}}, "measured": ["Measured on NbB2 (P6/mmm): quadrupole coupling 33.6 MHz (for Nb, for ⁹³Nb, by nuclear magnetic resonance, on a powder)."], "structure": {"origin_choice": 2, "cell": {"a": 3.201, "c": 10.79}, "sites": [["Nb", "4a", 0, 0.75, 0.125], ["B", "8e", 0, 0.25, 0.2918]], "relaxed_in": "r²SCAN", "starting_structure": "a calculated one from the Alexandria database"}, "ground_state": {"method": "r²SCAN", "program": "dft", "energy_above_hull_meV_per_atom": 19, "magnetic_order": "none"}, "notes_on_the_results": {"notes": ["By Löwdin's projections, B's p orbital along the axis of Vzz holds 0.83 electrons, and the two across it 0.87 each on average. These counts move charge from anions to cations, so they compare only between sites with like neighbours, and to about 0.03 electron. In our tests an imbalance of under 0.2 electron followed the gradient poorly.", "At Nb, a coarser mesh of k-points may change the gradient by up to a quarter, or by 0.04 × 10²¹ V/m² where it is small.", "The remaining notes are on the crystal's structure and ground state.", "Another structure of this formula, one from the Materials Project in space group P6/mmm, lies 17 meV per atom below the crystal."]}, "run_times": {"this_property": ["r²SCAN single point with electric field gradients (6 atoms, 7,776 k-points): 6 s on 16 vCPUs (AMD EPYC).", "r²SCAN single point with electric field gradients (6 atoms, 3,200 k-points): 7 s on 4 vCPUs (AMD EPYC).", "r²SCAN single point (6 atoms, 1,728 k-points): 7 s on 4 vCPUs (AMD EPYC).", "Together these used 2.5 vCPU-minutes."]}}